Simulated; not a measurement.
{"reaction": "GaCl2(Me-amd) → GaCl2 + Me-amd", "what": "Loss of Me-amd from dichloro(N,N'-dimethylacetamidinato)gallium as a radical, in the gas", "ligands": {"Me-amd": "N,N'-dimethylacetamidinato"}, "about": "Each species is calculated as one uncharged molecule in vacuum, in its lowest form found, whatever its form in a real solid, liquid or vapour. Molecules are chosen to fill series, and some have never been made.", "series": ["Loss of Me-amd from MCl2(Me-amd) as a radical, in the gas", "Loss of X from GaCl2X as a radical, in the gas", "Loss of Me-amd from Ga(Me-amd)Z2 as a radical, in the gas"], "method": {"program": "The DFT code, in Gaussian basis sets, with all electrons and scalar relativity (X2C).", "structures": "Shapes, conformers and spins were searched with the learned potential OrbMol-v2. The lowest few of each spin were then relaxed in PBE0-D3(BJ), which also gave the harmonic vibrations. That used x2c-TZVPPall on C and H, and the energies' basis on other atoms.", "energies": "Single points on those structures, each with a search for lower electronic states, in x2c-TZVPPall (quadruple zeta from K on) with added diffuse functions, and with no counterpoise correction. Open shells are unrestricted, and so is a singlet where that lowers it. Each species has the spin that is lowest in ωB97M-V, which is the main method. ωB97M(2) is a double hybrid.", "CCSD(T)": "On restricted Hartree–Fock orbitals, in x2c-TZVPPall, plus MP2's change on going to x2c-QZVPPall with added diffuse functions. Hf to Hg instead have cc-pwCVTZ-PP and cc-pwCVQZ-PP, with core potentials. The valence is correlated, with any shells just under it, and the rest is frozen. It isn't extrapolated to a complete basis. Where CCSD(T)'s reference wasn't Hartree–Fock's lowest determinant, both runs of MP2 kept that reference, by maximum overlap. ", "thermal_terms": "An ideal gas at 1 bar, of rigid rotors with PBE0-D3(BJ)'s unscaled harmonic vibrations. The entropy of modes under about 100 cm⁻¹ is damped by Grimme's formula. Only one conformer counts, so entropies and free energies of floppy molecules are rough. All the methods share these terms, and the spin–orbit shift.", "charges_and_bond_orders": "Intrinsic charges and spin populations come from the DFT code's own form of intrinsic atomic orbitals, and bond orders are Wiberg–Mayer indices in similar orbitals.", "spin_orbit_coupling": "Only degenerate radicals' first-order lowering is counted, from their PBE0 orbitals, or for a free atom from the DFT code's built-in PBE atom."}, "check_against_measurements": "This reaction counts as unchecked, as the check had too few cases like it. On 36 measured main-group bond enthalpies (nearly all to H, halogens or alkyls, and none of them to Ga or In), ωB97M-V is off by a mean of 10 kJ/mol (3.1%), and passes the marks that were set beforehand.", "check_of_the_search": "Of 139 random reactions that were searched again, with 2.5 times the effort and other random starts, 0 of 263 species and 2 of 32 saddles came out over 4 kJ/mol lower. The largest fall in a barrier was 41 kJ/mol (13%). The reaction enthalpies moved by a mean of 0.1 kJ/mol (0.04%). That leaves out 1 whose repeat hadn't ended.", "doubts": ["Some of these results are doubtful; see the notes after them."], "products_less_reactants": {"enthalpy_at_298_K_kJ_per_mol": {"ωB97M-V": 397.0, "PBE0-D3(BJ)": 386.5, "r²SCAN-D4": 376.5, "ωB97M(2)": 412.4, "CCSD(T)": 412.7}, "agreement": "The 5 values agree on its sign. They span 36 kJ/mol, or 9% of ωB97M-V's.", "its_parts_kJ_per_mol": {"ωB97M-V electronic energy": 410.7, "spin–orbit shift": 0.0, "PBE0-D3(BJ) zero-point energy": -12.7, "heating to 298 K": -1.0}, "PBE0-D3(BJ)_entropy_at_298_K_J_per_mol_K": 186, "ωB97M-V_Gibbs_energy_at_1_bar_kJ_per_mol": {"298 K": 341, "500 K": 301, "700 K": 260}, "D3(BJ)_dispersion's_part_of_PBE0's_value_kJ_per_mol": 13.5}, "the_broken_bond_in_PBE0-D3(BJ)": {"ligand": "Me-amd", "binds": "by 2 of its 2 possible donor atoms", "distances_Å": {"Ga–N": [1.962, 1.965]}, "sum_of_those_bonds'_orders": 1.08, "ligand's_intrinsic_charge_e": -0.17, "ligand's_Bader_charge_e": -0.47, "electronic_energy_to_part_the_unrelaxed_fragments_kJ_per_mol": 434, "their_relaxation_afterwards_kJ_per_mol": {"the rest": -1, "the ligand": -35}}, "ceilings_on_the_rate": {"method": "A rough ceiling, as no path was searched: the equilibrium constant, times the rate at which the two products would rejoin if every collision of hard spheres 5 Å across did so, and at most kT/h. A barrier to rejoining, a change of spin or the need to line up makes the real rate lower, perhaps by powers of ten. It's the forward rate alone, in the high-pressure limit, so a small molecule at a reactor's pressure can be far slower, and a surface far faster. The rates aren't checked against measurements, and an error of 10 kJ/mol changes one 8-fold at 300 °C. The methods share their entropies, whose error can be tenfold too, and isn't in the spread.", "200 °C": {"log10_of_the_rate_per_s": {"ωB97M-V": -24.1, "PBE0-D3(BJ)": -22.9, "r²SCAN-D4": -21.8, "ωB97M(2)": -25.8, "CCSD(T)": -25.8}, "spread_across_methods_in_powers_of_ten": 4.0, "in_ωB97M-V": {"set_by": "the products' parting", "ΔH_kJ_per_mol": 395, "log10_of_the_prefactor_of_exp(−ΔH/RT)_per_s": 19.6}}, "300 °C": {"log10_of_the_rate_per_s": {"ωB97M-V": -16.3, "PBE0-D3(BJ)": -15.4, "r²SCAN-D4": -14.5, "ωB97M(2)": -17.7, "CCSD(T)": -17.8}, "spread_across_methods_in_powers_of_ten": 3.3, "in_ωB97M-V": {"set_by": "the products' parting", "ΔH_kJ_per_mol": 394, "log10_of_the_prefactor_of_exp(−ΔH/RT)_per_s": 19.6}}, "400 °C": {"log10_of_the_rate_per_s": {"ωB97M-V": -10.9, "PBE0-D3(BJ)": -10.1, "r²SCAN-D4": -9.3, "ωB97M(2)": -12.1, "CCSD(T)": -12.1}, "spread_across_methods_in_powers_of_ten": 2.8, "in_ωB97M-V": {"set_by": "the products' parting", "ΔH_kJ_per_mol": 393, "log10_of_the_prefactor_of_exp(−ΔH/RT)_per_s": 19.6}}}, "species": [{"species": "GaCl2(Me-amd)", "name": "dichloro(N,N'-dimethylacetamidinato)gallium", "formula": "C4H9Cl2GaN2", "spin": "singlet", "starts_relaxed": {"by the learned potential": 24, "by DFT, until clearly higher": 1}, "in_PBE0-D3(BJ)": {"bonds_to_the_centre": [{"ligand": "Cl", "count": 2, "distances_Å": {"Ga–Cl": 2.142}, "bond_order": 0.92, "relaxed_force_constant_N_per_m": 229, "ligand's_intrinsic_charge_e": -0.35}, {"ligand": "Me-amd", "count": 1, "binds": "by 2 of its 2 possible donor atoms", "distances_Å": {"Ga–N": [1.962, 1.965]}, "sum_of_those_bonds'_orders": 1.08, "ligand's_intrinsic_charge_e": -0.17}], "angles_degrees": {"Cl–Ga–Cl": [116], "Cl–Ga–N": [116], "N–Ga–N": [67]}, "centre's_charge_e": {"intrinsic": 0.87, "Bader": 1.71}, "dipole_moment_D": 6.52, "highest_filled_level_eV": -6.8, "orbital_gap_eV": 6.22, "zero_point_energy_kJ_per_mol": 352.1, "entropy_at_298_K_J_per_mol_K": 477, "strongest_harmonic_infrared_bands_[cm⁻¹,km/mol]": [[427, 176], [1440, 121], [1585, 76], [1601, 398], [3017, 143]], "atoms_Å": "Ga 0.000 0.000 0.000; Cl -1.031 0.968 -1.609; Cl 0.938 1.298 1.423; C 2.153 -2.132 -1.136; N 0.990 -1.634 -0.457; C 0.107 -2.371 0.196; C 0.164 -3.850 0.336; N -0.840 -1.616 0.730; C -1.955 -2.106 1.487; H 1.894 -2.749 -2.003; H 2.734 -1.286 -1.499; H 2.801 -2.716 -0.475; H 0.525 -4.108 1.335; H -0.830 -4.282 0.224; H 0.834 -4.294 -0.397; H -1.640 -2.756 2.310; H -2.668 -2.659 0.865; H -2.486 -1.262 1.922"}}, {"species": "GaCl2", "name": "gallium dichloride", "formula": "Cl2Ga", "spin": "doublet", "⟨S²⟩_in_ωB97M-V": 0.754, "starts_relaxed": {"by the learned potential": 8, "by DFT, until clearly higher": 3}, "in_PBE0-D3(BJ)": {"bonds_to_the_centre": [{"ligand": "Cl", "count": 2, "distances_Å": {"Ga–Cl": 2.154}, "bond_order": 1.04, "relaxed_force_constant_N_per_m": 208, "ligand's_intrinsic_charge_e": -0.29}], "angles_degrees": {"Cl–Ga–Cl": [119]}, "centre's_charge_e": {"intrinsic": 0.58, "Bader": 1.1}, "centre's_intrinsic_spin_population": 0.69, "dipole_moment_D": 1.74, "highest_filled_level_eV": -7.15, "orbital_gap_eV": 2.98, "zero_point_energy_kJ_per_mol": 5.3, "entropy_at_298_K_J_per_mol_K": 302, "strongest_harmonic_infrared_bands_[cm⁻¹,km/mol]": [[113, 4], [363, 22], [412, 102]], "atoms_Å": "Ga 0.000 0.000 0.000; Cl -2.016 -0.518 0.554; Cl 1.107 -1.304 -1.309"}}, {"species": "Me-amd", "name": "the neutral radical of the N,N'-dimethylacetamidinato ligand", "formula": "C4H9N2", "smiles": "C[N]C(C)=NC", "spin": "doublet", "⟨S²⟩_in_ωB97M-V": 0.786}], "notes_on_the_results": {"doubts": ["The DFT code warned of Me-amd in CCSD(T) (reference not lowest), so that method's value is less sure."]}, "run_times": ["search over shapes, conformers and spins, with the learned potential OrbMol-v2, 3 runs (3 to 18 atoms): 12 to 117 s each on 4 vCPUs (AMD EPYC).", "PBE0-D3(BJ) relaxations and vibrations, in the DFT code (18 atoms): 225 s on 8 vCPUs (AMD EPYC).", "single points in four functionals, with PBE0's charges and bond orders, in the DFT code (18 atoms): 162 s on 8 vCPUs (AMD EPYC).", "PBE0-D3(BJ) relaxations and vibrations, in the DFT code, 2 runs (3 to 15 atoms): 69 to 71 s each on 4 vCPUs (AMD EPYC).", "single points in four functionals, with PBE0's charges and bond orders, in the DFT code, 2 runs (3 to 15 atoms): 21 to 68 s each on 4 vCPUs (AMD EPYC).", "CCSD(T) in a triple-zeta basis, and MP2 in a quadruple-zeta one, in the DFT code (18 atoms): 329 s on 32 vCPUs (AMD EPYC).", "CCSD(T) in a triple-zeta basis, and MP2 in a quadruple-zeta one, in the DFT code (3 atoms): 15 s on 4 vCPUs (AMD EPYC).", "CCSD(T) in a triple-zeta basis, and MP2 in a quadruple-zeta one, in the DFT code, 2 runs (15 atoms): 464 to 522 s each on 16 vCPUs (AMD EPYC).", "PBE0-D3(BJ) single points of the two unrelaxed fragments, in the DFT code (15 atoms): 13 s on 4 vCPUs (AMD EPYC)."]}